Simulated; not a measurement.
{"formula": "Ti2AlSi2", "space_group": "P4/mbm", "property": "magnetic ground state among collinear orders", "method": {"name": "r²SCAN", "program": "dft", "known_error": "On metals with no moment on V to Ni or in an f shell in our tests, it told rightly whether a magnet has a net moment or is an antiferromagnet in 4 of 7, gave moments to 7 of 18 that have no magnetic order, and made weak magnets' moments several times too large. Its competing phases and elements may have used any of our builds. Put on one zero, their energies agreed within 0.13 meV per atom in nine of ten, but about one magnetic run in fifty ended in another state."}, "notes": ["The moments are spins alone, and a site's is that within a sphere whose radius is about 0.4 of its atom's shortest bond.", "The polarisation is averaged over about 0.1 eV."], "caution": "Some of these results are doubtful; see the notes after them.", "structure": {"cell": {"a": 6.475, "c": 3.538}, "sites": [["Ti", "4g", 0.1687, 0.6687, 0], ["Al", "2b", 0, 0, 0.5], ["Si", "4h", 0.371, 0.871, 0.5]], "relaxed_in": "r²SCAN", "starting_structure": "a calculated one from the Alexandria database"}, "values": {"magnetic_order": "ferromagnetic", "kind_of_order_is_decided_in_this_method": true, "net_moment_μB_per_formula_unit": 0.94, "magnetisation_T": 0.15, "site_moments_μB": {"Ti": 0.33}, "spin_polarisation_at_fermi_level_percent": 5, "list_of_orders": [{"order": "parallel spins", "energy_meV_per_magnetic_atom": 0}, {"order": "no moments", "energy_meV_per_magnetic_atom": 16.0}]}, "ground_state": {"method": "r²SCAN", "program": "dft", "energy_above_hull_meV_per_atom": 71}, "notes_on_the_results": {"notes": ["By their coarse meshes of k-points, the list's energies can be several meV off.", "DFT often gives a metal weak moments that the real one lacks, so this one's may not be real.", "This is the lowest state found from 12 collinear starts. The list's distances and energies, per Ti, are from rougher runs with fewer k-points, on the structure relaxed from parallel spins. With the full k-points, and relaxed only where that promised a gain, the best other state lies 14.5 meV per Ti higher."]}}